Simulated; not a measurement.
{"formula": "CeHf3O8", "space_group": "P-1", "property": "a calculation that gave no result", "of": {"calculation": "the vibrations' shifts with pressure"}, "method": {"name": "the vibrations' shifts with pressure, for the crystal as relaxed in r²SCAN", "program": "dft"}, "notes": ["The remaining notes are on the crystal's structure and ground state.", "The gap in r²SCAN is typically 20 to 30% too narrow, by our tests."], "caution": "Some of these results are doubtful; see the notes after them.", "structure": {"cell": {"a": 5.239, "b": 5.429, "c": 10.404, "alpha": 89.47, "beta": 88.98, "gamma": 82.34}, "sites": [["Ce", "2i", 0.2369, 0.2131, 0.2633], ["Hf", "2i", 0.2225, 0.7101, 0.4822], ["Hf", "2i", 0.2289, 0.2222, 0.7698], ["Hf", "2i", 0.2333, 0.7095, 0.9865], ["O", "2i", 0.0119, 0.4838, 0.1216], ["O", "2i", 0.0455, 0.9601, 0.1212], ["O", "2i", 0.0505, 0.465, 0.6238], ["O", "2i", 0.065, 0.9808, 0.6203], ["O", "2i", 0.4281, 0.9067, 0.8629], ["O", "2i", 0.4434, 0.8539, 0.3464], ["O", "2i", 0.4483, 0.3687, 0.4094], ["O", "2i", 0.4683, 0.3985, 0.8906]], "relaxed_in": "r²SCAN", "starting_structure": "an ordered model of a disordered alloy, made by putting other elements into a structure from the Materials Project or the Crystallography Open Database and relaxing it with the learned potential PET-OMat"}, "ground_state": {"method": "r²SCAN", "program": "dft", "energy_above_hull_meV_per_atom": 62, "magnetic_order": "none"}, "notes_on_the_results": {"notes": ["No shifts with pressure are given, since the cell's shape doesn't follow smoothly."]}, "run_times": {"this_calculation": ["r²SCAN relaxation in a fixed cell, 11 runs (24 atoms, 147 k-points): from 1.7 min (4 steps) to 3.4 min (8 steps) on 16 vCPUs (AMD EPYC), summing to 32 min."]}}